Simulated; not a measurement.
{"formula": "FeCo2Ni", "space_group": "I-4m2", "property": "orbital make-up of the electronic states", "method": {"name": "r²SCAN, with Löwdin's projections of the states", "program": "our DFT code", "known_error": "In our tests on 61 crystals, our DFT code and VASP agreed within 0.05 eV on a centre and 1 point on a share nine times in ten, but another choice of orbitals often changes a share by 10 to 60% of itself, and typically moves a centre by 0.1 eV, or by 0.3 for an early metal's d and 0.7 for a metal's p."}, "notes": ["Our DFT code projects the states on free atoms' orbitals, made orthogonal by Löwdin's method, and our own script averages over energy, so counts and shares are approximate.", "A shell's centre is the mean energy of the middle 80% of its filled states, over all its element's atoms, and its marks are the means around their 10% and 90% points. Its count includes its share of the bonds, so a formally empty shell has one too.", "Energies are from the Fermi level, and states are counted down to −12 eV. A shell may have gaps between its marks, so its centre is a mean and needn't be a level. Weight in a distant band can pull a mark far out, and the centre too.", "Densities of states are of both spins, and are converged to about 5%, except beside narrow peaks and in dips. Those at the Fermi level are averaged over about 0.1 eV, so beside a steep edge they take in its tail.", "The rest of the states lies in shells that aren't named, such as most elements' outer s, or in no orbital, as between the atoms. Most metals' empty p shells aren't projected on, so their neighbours' counts and shares take in part of that weight.", "The remaining notes are on the crystal's structure and ground state.", "r²SCAN puts the magnetic metals Cr, Fe and Co too low in energy beside many of their compounds, so one that has been made can seem unstable, most of all where that element is among its competing phases.", "r²SCAN can give a metal moments that are too large, or that the real one lacks, and can choose the wrong order."], "caution": "The crystal's structure or ground state is in some doubt; see the notes after the results.", "values": {"filled_shells": {"Fe 3d": {"electrons_per_atom": 6.7, "centre_eV": -3.04, "lower_mark_eV": -5.1, "upper_mark_eV": -1.0}, "Co 3d": {"electrons_per_atom": 7.8, "centre_eV": -2.7, "lower_mark_eV": -4.8, "upper_mark_eV": -0.8}, "Ni 3d": {"electrons_per_atom": 8.8, "centre_eV": -2.2, "lower_mark_eV": -4.2, "upper_mark_eV": -0.8}}, "states_at_the_fermi_level_per_eV_per_atom": 0.67, "mean_states_per_eV_per_atom_in_ranges_from_the_fermi_level": {"−1.5 to 0 eV": 1.41, "−0.3 to 0 eV": 0.83, "0 to 0.3 eV": 0.64, "0 to 1.5 eV": 0.78}, "shares_at_the_fermi_level_percent": {"Co 3d": 50, "Ni 3d": 23, "Fe 3d": 14, "the rest": 13}, "states_at_the_fermi_level_per_eV_per_atom_of_its_element": {"Fe 3d": 0.36, "Co 3d": 0.68, "Ni 3d": 0.61}}, "structure": {"cell": {"a": 3.557, "c": 6.912}, "sites": [["Fe", "2a", 0, 0, 0], ["Co", "2b", 0, 0, 0.5], ["Co", "2c", 0, 0.5, 0.25], ["Ni", "2d", 0, 0.5, 0.75]], "relaxed_in": "r²SCAN", "starting_structure": "a calculated one from the Alexandria database"}, "ground_state": {"method": "r²SCAN", "program": "our DFT code", "energy_above_hull_meV_per_atom": 80, "magnetic_order": "ferromagnetic"}, "notes_on_the_results": {"notes": ["Within 1.5 eV of the Fermi level the density of states, per eV and atom and averaged over about 0.1 eV, is highest (2.52) at −1.40 eV. Within 1.5 eV of the Fermi level it is lowest (0.55) at +0.60 eV.", "The remaining notes are on the crystal's structure and ground state.", "Another structure of this formula, one from Alexandria in space group P4/mmm, lies 14 meV per atom below the crystal."]}, "run_times": {"this_property": ["Our DFT code, r²SCAN single point with density of states (4 atoms, 11×11×11 k-mesh, 21×21×21 k-mesh for the density of states, spin-polarised): 30 s on 16 vCPUs (AMD EPYC)."]}}